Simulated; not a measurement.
{"formula": "Na6U2Mo4O21", "space_group": "P-1", "property": "effective masses", "method": {"name": "r²SCAN without spin–orbit coupling or phonons, as the bare bands' conductivity masses, averaged over each edge's carriers at 300 K", "program": "The DFT code and BoltzTraP2 26.3.1"}, "notes": ["A carrier's mass is the harmonic mean over directions.", "The distance to the next band is the least at one k-point, among the states within 0.1 eV of the edge.", "A density-of-states mass gives the effective density of states at 300 K, and can lie under the conductivity mass where a band isn't parabolic.", "Values are capped at 50 mₑ. A heavier mass is only rough, and the interpolation's noise can make it far too light.", "In reality an actinide's 5f bands are much changed by spin–orbit coupling and by correlation, which are left out, so the figures for any edge that is made of them are only a rough guide.", "Coordinates of k are in the reciprocal axes of the conventional cell.", "The remaining notes are on the crystal's structure and ground state.", "Where empty 5f levels set the gap, that in r²SCAN can be far narrower than a hybrid functional's, and we haven't tested it against measurement.", "With spin–orbit coupling a gap in r²SCAN is usually too narrow, so it needn't be nearer the real one than the gap without."], "caution": "Some of these results are doubtful; see the notes after them.", "values": {"electron_mass_mₑ": "over 50", "electron_masses_by_direction_mₑ": {"at 2° from [10−1]": "over 50", "at 16° from the normal to the ac plane": "over 50", "at 9° from [111]": "over 50"}, "electron_density_of_states_mass_mₑ": 23, "effective_density_of_conduction_states_at_300_K_per_cm3": 2.8e+21, "conduction_bottom_at": "zone-boundary point k = (0, 0.5, 0)", "distance_to_the_next_conduction_band_eV": 0.04, "hole_mass_mₑ": 14, "hole_masses_by_direction_mₑ": {"along a": 5.0, "at 16° from [1−1−1]": "over 50", "at 12° from [01−1]": "over 50"}, "hole_density_of_states_mass_mₑ": 11, "effective_density_of_valence_states_at_300_K_per_cm3": 9.5e+20, "valence_top_at": "zone-boundary point k = (0, 0, 0.5)", "distance_to_the_next_valence_band_eV": 0.09}, "structure": {"cell": {"a": 7.621, "b": 8.133, "c": 8.692, "alpha": 72.58, "beta": 79.51, "gamma": 65.31}, "sites": [["Na", "2i", 0.0473, 0.7589, 0.5096], ["Na", "2i", 0.2703, 0.0928, 0.1534], ["Na", "2i", 0.456, 0.3965, 0.8501], ["U", "2i", 0.2159, 0.9205, 0.8144], ["Mo", "2i", 0.0649, 0.5797, 0.1444], ["Mo", "2i", 0.44, 0.2522, 0.5169], ["O", "1a", 0, 0, 0], ["O", "2i", 0.0026, 0.2639, 0.7327], ["O", "2i", 0.0408, 0.9103, 0.7013], ["O", "2i", 0.1488, 0.3559, 0.2732], ["O", "2i", 0.1514, 0.3627, 0.9455], ["O", "2i", 0.2576, 0.6293, 0.0043], ["O", "2i", 0.2723, 0.4603, 0.5539], ["O", "2i", 0.3257, 0.0842, 0.572], ["O", "2i", 0.3855, 0.8169, 0.3461], ["O", "2i", 0.3989, 0.9256, 0.9231], ["O", "2i", 0.4518, 0.6978, 0.6871]], "relaxed_in": "r²SCAN", "starting_structure": "a measured one from the Crystallography Open Database"}, "ground_state": {"method": "r²SCAN", "program": "dft", "energy_above_hull_meV_per_atom": 0, "magnetic_order": "none"}, "notes_on_the_results": {"notes": ["Electrons, whose edge lies at the zone-boundary point k = (0, 0.5, 0): 55 mₑ at 2° from [10−1], 460 at 16° from the normal to the ac plane and 3400 at 9° from [111], with a harmonic mean of 150. Their density-of-states mass, with all bands and valleys, is 23.4 mₑ. At the edge's own wavevector, the next band lies 0.06 eV higher. Among the states within 0.1 eV of the edge, that vertical distance falls to about 0.04 eV.", "Holes, whose edge lies at the zone-boundary point k = (0, 0, 0.5): 5.04 mₑ along a, 110 at 16° from [1−1−1] and 180 at 12° from [01−1], with a harmonic mean of 14.1. Their density-of-states mass, with all bands and valleys, is 11.3 mₑ. At the edge's own wavevector, the next band lies 0.20 eV lower. Among the states within 0.1 eV of the edge, that vertical distance falls to about 0.09 eV.", "HSE06 puts the conduction bottom at Γ, so the electrons' masses may differ from these.", "HSE06 puts the valence top at Γ, so the holes' masses may differ from these.", "The remaining notes are on the crystal's structure and ground state.", "The ground state's band edges weren't searched for again with spin–orbit coupling, so its gap with that may be too wide."], "on_the_method": {"known_error": "We have no test on bands as narrow as its electrons' and holes', whose masses depend strongly on the functional, and whose real carriers often hop as small polarons."}}, "run_times": {"this_property": ["r²SCAN single point with band energies, 4 runs (33 atoms, 3×3×3 k-mesh): from 20 s (bands at 62 k-points) to 63 s (bands at 320 k-points) on 16 vCPUs (AMD EPYC), summing to 2.9 min.", "BoltzTraP2, band interpolation and Boltzmann transport (33 atoms, 11 bands, 204 irreducible k-points): 4 s on 4 vCPUs (AMD EPYC).", "Together these used 47 vCPU-minutes."]}}